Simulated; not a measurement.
{"step": "CH2C(CH)CH2* → CH2C(C)CH2* + H*", "face": "ε-TaN(10-11)", "about": "Part of a network of reactions for the thermal atomic layer deposition of TaN on itself. The slab was cut from the crystal at rev-vdW-DF2's lattice (a = 5.210, c = 2.913 Å), and is 9.2 Å thick, with its lowest 58% of atoms held and N outermost. In rev-vdW-DF2 it had the lowest surface energy of 12 endings with the film's own formula, of 4 low-index faces that aren't polar, each in its smallest cell. In rev-vdW-DF2's tests of this slab with Cl, CO and an adatom, a finer k-mesh than the energies' moved an energy of adsorption by up to 0.02 eV (0.7%), a wider cell (where the site was the same) by 0.006 eV (0.3%), and more held layers by 0.03 eV (1.1%), where the percentages are of those energies' mean size. Vibrations are taken on a rigid slab, so by the reduced mass the stretch of a bond to one of its N, other than H's, can be a quarter or more too low. The film is taken to be this form of the crystal, though it may grow in another, or be amorphous.", "method": "Plane-wave PAW DFT in our DFT code. rev-vdW-DF2 made the structures and vibrations, from starts that learned potentials proposed, and r²SCAN+rVV10, optB88-vdW and RPBE are single points on those structures. optB88-vdW is close kin to rev-vdW-DF2, so their agreement shows little, and RPBE has no dispersion, so it binds large fragments too weakly. A star marks what is adsorbed. Each fragment is alone in its cell on a clean face, where a film that grows is crowded and rough. Energies are electronic, with no zero-point energy unless they say so. The slab is Ta48N48, with its lowest 56 atoms held, in a cell of 1.12 nm² by 25 Å, with a dipole correction. Its k-mesh is 2×2 shifted for structures and 3×3 shifted for energies, which are extrapolated from a Gaussian smearing of 0.2 eV. Each energy had a search for lower electronic states. rev-vdW-DF2's also tested for a magnet, and the other methods have spin only where it found one. Wavenumbers are with the slab held still, so by the reduced mass the stretch of a bond to one of its atoms is too low, by up to about half where that atom is much the lighter. Reactants and products are each at their lowest found, and apart, from runs that aren't among those timed here. Atoms count as bonded within 1.22 times the sum of their covalent radii plus 0.1 Å, and hollows of different stacking aren't told apart.", "search": "The learned potential PET-MAD began 18 scans and 40 guesses with the bonds half made, and refined the lowest, which it also tried at 24 other places. Another learned potential climbed from 32 copies of the lowest tops. DFT tried 2 of the lowest paths, and a lower one may exist. Moves between sites and conformers are taken to be faster than the step. One calculator jumped between all these structures, which is the likely cause of any warning on its trajectory's energy.", "known_errors": ["Against 15 barriers of small molecules on Ru, Rh, Ir and NiAl, derived from measurements (three are those of functionals that match molecular beams, one of them RPBE), the mean absolute error was 0.41 eV (46% of the mean size) in rev-vdW-DF2, 0.50 (55%) in r²SCAN+rVV10, 0.35 (39%) in optB88-vdW and 0.16 (18%) in RPBE. On average rev-vdW-DF2 put the 7 from the gas 0.56 eV (77%) too low, the 5 splittings on the surface 0.29 eV (31%) too low and the 3 recombinations 0.28 eV (22%) too high. In rev-vdW-DF2, 29 differences between them of over 0.2 eV (0.87 on average) were 58% off, and 86% had the right sign. So rev-vdW-DF2 missed our pass mark (0.2 eV and 25%, with differences under 50% off and 85% right in sign). RPBE met it. Trends between faces are barely tested. No measured case had a halogen, a precursor or a large ligand, or was on Mo or a silicide.", "A random 162 steps were searched again on PET-MAD alone, about three times as hard and from another seed. In rev-vdW-DF2 its top was over 0.1 eV lower (about 14% of a typical barrier) in 24, and that much higher in 11. Only 10 of the lower ones were converged saddles that lead to the products, and those were at most 0.5 eV lower.", "As a test of the program alone, VASP made r²SCAN+rVV10 single points on the same structures for 1099 steps of smaller fragments without spin. Its barriers differed from our DFT code's by a mean 0.004 eV (0.6% of their mean size), and by at most 0.03."], "outcome": "The top is a saddle that was converged on DFT's forces, with a negative curvature along its mode. DFT relaxations from its two sides gave the structures before and after it. Those could stop at 0.05 eV/Å, so either may be a shelf and no true minimum.", "top_above_the_reactants_eV": {"rev-vdW-DF2": 0.8, "r²SCAN+rVV10": 0.91, "optB88-vdW": 0.8, "RPBE": 0.78, "range": "0.13 eV, 16% of their mean size (0.11 eV without RPBE)"}, "reaction_energy_eV": {"rev-vdW-DF2": -0.27, "r²SCAN+rVV10": -0.23, "optB88-vdW": -0.28, "RPBE": -0.29, "range": "0.06 eV, 22% of their mean size (0.05 eV without RPBE)", "signs": "agree"}, "rates": {"about": "By transition-state theory, at kT/h over the highest in free energy of the top and the two sides, with no tunnelling, diffusion or count of equivalent paths. Where two fragments meet, a constant is per site, and is to be multiplied by both coverages. The adsorbate's atoms vibrate harmonically on a rigid slab, with imaginary modes and those under 50 cm⁻¹ raised to that, which understates the entropy of what is loosely bound.", "°C": [200, 300, 400], "forward": {"rev-vdW-DF2_zero_point_change_to_the_top_eV": -0.13, "rev-vdW-DF2_prefactor_over_the_top_at_300_°C_per_s": "9.2e+12", "log10_rate_constant_per_s": {"rev-vdW-DF2": [5.8, 7.1, 8.0], "r²SCAN+rVV10": [4.6, 6.1, 7.2], "optB88-vdW": [5.8, 7.1, 8.0], "RPBE": [6.0, 7.2, 8.2], "range": [1.4, 1.1, 1.0], "range_without_RPBE": [1.2, 1.0, 0.8]}}, "backward": {"rev-vdW-DF2_zero_point_change_to_the_top_eV": -0.05, "rev-vdW-DF2_prefactor_over_the_top_at_300_°C_per_s": "9.5e+12", "log10_rate_constant_per_s": {"rev-vdW-DF2": [2.1, 4.0, 5.4], "r²SCAN+rVV10": [1.3, 3.4, 4.8], "optB88-vdW": [1.8, 3.8, 5.2], "RPBE": [2.0, 3.9, 5.3], "range": [0.8, 0.6, 0.6], "range_without_RPBE": [0.8, 0.6, 0.6]}}}, "in_rev-vdW-DF2": {"apart": {"CH2C(CH)CH2*": "C to 2 Ta; C to 1 Ta (×3)", "CH2C(C)CH2*": "C to 3 Ta; C to 1 Ta (×3)", "H*": "H to 2 Ta"}, "along_the_path": {"before": {"eV_against_the_top_on_the_structures_mesh": -0.38, "parting_C1–H2_Å": 1.15, "bonded": "C to 3 Ta; H to 1 Ta; C to 1 Ta (×3)"}, "top": {"eV_against_the_top_on_the_structures_mesh": 0.0, "parting_C1–H2_Å": 1.63, "bonded": "C to 3 Ta; H to 1 Ta; C to 1 Ta (×3)"}, "after": {"eV_against_the_top_on_the_structures_mesh": -0.35, "parting_C1–H2_Å": 2.54, "bonded": "C to 3 Ta; H to 1 Ta; C to 1 Ta (×3)"}}, "at_the_top": {"bonds_to_the_slab_Å": {"C1–Ta(s)": [2.18, 2.31, 2.34], "H2–Ta(s)": [1.85], "C3–Ta(s)": [2.52], "C4–Ta(s)": [2.25], "C7–Ta(s)": [2.46]}, "own_bonds_Å": {"C1–C3": 1.47, "C3–C4": 1.49, "C4–H5": 1.1, "C4–H6": 1.1, "C3–C7": 1.4, "C7–H8": 1.09, "C7–H9": 1.09}, "bader_charge_e": -1.62, "bader_charges_e": {"C1": -0.9, "H2": -0.25, "C3": -0.04, "C4": -0.35, "H5": 0.04, "H6": 0.0, "C7": -0.21, "H8": 0.03, "H9": 0.06}, "work_function_eV": {"clean": 4.28, "with_it": 4.44}, "d_band_centre_of_the_bonded_atoms_when_clean_eV": 0.9, "largest_move_of_a_slab_atom_Å": 0.25, "wavenumbers_cm-1": "816i 147 197 225 252 389 440 538 557 631 647 656 734 815 892 963 1005 1044 1244 1308 1394 1452 1655 2969 3030 3033 3127", "structure_Å": "C1 0.00 0.00 0.53; H2 -0.09 1.42 1.33; C3 -0.61 -0.98 1.44; C4 -0.16 -2.38 1.66; H5 0.83 -2.44 2.13; H6 -0.90 -2.93 2.26; C7 -1.91 -0.63 1.80; H8 -2.55 -1.35 2.33; H9 -2.17 0.42 1.89; Ta(s) 1.46 -0.55 -1.21; Ta(s) -1.92 -0.50 -0.66; Ta(s) 0.13 1.95 -0.43; Ta(s) 0.20 -3.11 -0.44"}}, "run_times": ["a search for a fragment's poses with the learned potential PET-MAD (105 atoms): 482 s on 16 vCPUs (Intel Xeon).", "a search for a step's saddles with the learned potential PET-MAD (105 atoms): 540 s on 16 vCPUs (Intel Xeon).", "rev-vdW-DF2 search for a saddle and its ends in our DFT code, with the learned potential PET-MAD choosing the steps (105 atoms): 1,227 s on 16 vCPUs (Intel Xeon).", "rev-vdW-DF2 relaxation of a slab in our DFT code (96 atoms): 72 s on 16 vCPUs (AMD EPYC).", "rev-vdW-DF2 single point on a slab in our DFT code, with a search for lower electronic states, 3 runs (96 to 105 atoms): 51 to 1,028 s each on 16 vCPUs (AMD EPYC, Intel Xeon).", "r²SCAN+rVV10 single point on a slab in our DFT code, with a search for lower electronic states, 2 runs (96 to 105 atoms): 214 to 514 s each on 16 vCPUs (AMD EPYC, Intel Xeon).", "optB88-vdW single point on a slab in our DFT code, with a search for lower electronic states, 2 runs (96 to 105 atoms): 78 to 317 s each on 16 vCPUs (AMD EPYC, Intel Xeon).", "RPBE single point on a slab in our DFT code, with a search for lower electronic states, 2 runs (96 to 105 atoms): 93 to 153 s each on 16 vCPUs (AMD EPYC, Intel Xeon).", "searches for saddles and their ends with a learned potential, and not DFT (105 atoms): 21 s on one shared H100.", "rev-vdW-DF2 force constants of an adsorbate by finite differences in our DFT code, 2 runs (105 atoms): 1,084 to 1,332 s each on 16 vCPUs (Intel Xeon)."]}